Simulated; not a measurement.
{"formula": "Yb2CdS4", "space_group": "Fd-3m", "property": "relaxed structure and ground state", "method": {"name": "OFR2", "program": "VASP 6.6.1", "in_general": "The crystal is relaxed with density functional theory in VASP, a plane-wave PAW code, using OFR2, a meta-GGA functional that takes the density's Laplacian in place of the orbitals' kinetic energy, with spin. DFT starts from a learned potential's guess (PET-MAD or PET-OMat) where that lies near the starting structure, and from the starting structure too where the guess goes far. A few collinear magnetic orders are tried wherever a moment survives, and the relaxation keeps the starting symmetry unless such an order lowers it. All this is at 0 K, for perfectly ordered crystals, without zero-point energy, spin–orbit coupling, a Hubbard U or long-range dispersion forces. VASP gives the energies, forces and stresses, and our own optimiser moves the atoms and the cell, with the stress corrected for the finite cutoff. In our tests 14 of 17 magnets with up to four atoms gave a result, for 4 to 38 core-hours each, and most larger ones hadn't after three hours on 16 CPUs. Its stress missed its energy's slope by enough to move the volumes of elemental H, Mn and Fe by 4 to 5%, and its forces on Zr were noisy by up to 0.08 eV/Å. Two elements that it doesn't take here converged in it to energies that seem too low by over 0.1 eV per atom, and a compound could do the same.", "caveats": ["The ground state's runs didn't search the filling of the open d or f shell, so a state of lower energy, perhaps with a gap, may have been missed.", "In our tests this functional took one or more elements, which it isn't run on, to energies that seem too low by over 0.1 eV per atom. A compound could do the same."]}, "structure": {"origin_choice": 2, "cell": {"a": 11.034}, "sites": [["Yb", "16c", 0, 0, 0], ["Cd", "8b", 0.375, 0.375, 0.375], ["S", "32e", 0.243, 0.243, 0.243]], "relaxed_in": "OFR2", "starting_structure": "a calculated one from the Materials Project", "before_relaxation": {"space_group": "Fd-3m", "origin_choice": 2, "cell": {"a": 11.348}, "sites": [["Yb", "16c", 0, 0, 0], ["Cd", "8b", 0.375, 0.375, 0.375], ["S", "32e", 0.2451, 0.2451, 0.2451]]}}, "values": {"volume_Å3_per_atom": 23.99, "density_g_per_cm3": 5.8, "formation_energy_eV_per_atom": -1.518, "band_gap_eV": 0.0, "magnetic_order": "antiferromagnetic", "net_spin_moment_μB_per_formula_unit": 0.0, "largest_atomic_spin_moment_μB": 0.54}, "notes_on_the_results": {"notes": ["Relaxed Yb₂CdS₄: space group Fd-3m, 14 atoms in the primitive cell, 23.99 Å³ per atom, 5.80 g/cm³", "Neighbours: Yb has 6 S at 2.68 Å [YbS₆ octahedron, angles 87 to 93°]. Cd has 4 S at 2.52 Å [CdS₄ tetrahedron]. S has 1 Cd at 2.52 Å and 3 Yb at 2.68 Å. The shortest Yb–Yb distance is 3.90 Å.", "Formation energy: −1.518 eV per atom, from fcc Yb (space group Fm-3m), hcp Cd (space group P6_3/mmc) and orthorhombic S₈ (space group Fddd).", "Yb's 4f electrons are in the valence. Functionals often place such levels poorly, and we haven't tested OFR2 on them.", "Magnetism: antiferromagnetic, with no net moment. Spins are opposed in 2/3 of the Yb–Yb pairs at 3.90 Å. The moments within atomic spheres, whose radii are about 0.4 of each atom's shortest bond and so grow with it, are Yb ±0.54 μB.", "This is the lowest state found from nine collinear starts (two more did not converge). On the structure relaxed from parallel spins, rougher runs with fewer k-points give the states these energies in meV per Yb, by the share of Yb–Yb pairs that are opposed: this order (2/3 at 3.90 Å and 1/3 at 6.76 Å), −20; 2/3 at 3.90 Å and 2/3 at 6.76 Å, −10.3; parallel, 0; no moments, +29.", "Band gap (OFR2): none, so it is a metal. The density of states at the Fermi level, averaged over about 0.1 eV, is 1.02 per eV per atom."]}, "run_times": {"this_calculation": ["VASP, OFR2 single point, 9 runs (14 atoms, light settings): from 4.8 min (4×4×4 k-mesh) to 23 min (3×3×3 k-mesh, spin-polarised) on 4 vCPUs, summing to 1.7 h.", "VASP, OFR2 single point, 4 runs (spin-polarised): from 23 min (14 atoms, 4×4×4 k-mesh, light settings) to 65 min (14 atoms, 6×6×6 k-mesh) on 16 vCPUs, summing to 3.3 h.", "The learned potential PET-OMat, finite-difference Hessian to precondition DFT's relaxation, 3 runs (14 atoms): 9 to 15 s each on 4 vCPUs, summing to 37 s.", "VASP, OFR2 relaxation (14 atoms, 4×4×4 k-mesh, spin-polarised, 5 steps): 42 min on 16 vCPUs (AMD EPYC).", "VASP, OFR2 single point, with its SCF unconverged, 12 runs (spin-polarised): from 43 min (14 atoms, 3×3×3 k-mesh, light settings) to 3.9 h (28 atoms, 32 k-points, light settings) on 16 vCPUs, summing to 20 h.", "VASP, OFR2 single point, with its SCF unconverged, 2 runs (14 atoms, 3×3×3 k-mesh, spin-polarised, light settings): 1.7 to 1.9 h each on 4 vCPUs.", "VASP, check of an input that wasn't run, unfinished, 8 runs: 1 to 2 s each on 16 vCPUs, summing to 14 s.", "VASP, check of an input that wasn't run, unfinished: 2 s on 4 vCPUs (AMD EPYC).", "VASP, OFR2 relaxation, with its SCF unconverged, 4 runs (14 atoms, spin-polarised): from 68 min (6×6×6 k-mesh) to 2.4 h (4×4×4 k-mesh) on 16 vCPUs, summing to 6.8 h.", "VASP, OFR2 single point with band energies (28 atoms, 108 k-points, bands at 64 k-points, spin-polarised): 4.0 h on 32 vCPUs (AMD EPYC).", "Together these used 636 vCPU-hours."]}}